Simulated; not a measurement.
{"formula": "Rb2CrF6", "space_group": "Fm-3m", "property": "relaxed structure and formation energy", "method": {"name": "r²SCAN+U (U = 1 eV on Cr)", "program": "dft", "known_error": "On oxides and halides with a U in our tests, it missed measured formation enthalpies by 0.03 eV per atom and volumes by 1% on average. Its competing phases and elements may have used one too. Put on one zero, their energies agreed within 0.13 meV per atom in nine of ten, but about one magnetic run in fifty ended in another state."}, "notes": ["A learned potential took the relaxation's first steps, and DFT finished it. No distortion of lower symmetry was looked for, except any that an order of spins or orbitals brings, so the crystal may be unstable against one.", "The hull is built from a list of measured and predicted phases of these elements, in the same method. Most of those were relaxed by a learned potential and then loosely by DFT, which in a few left the potential's cell as it was.", "The energies of the metals with a U, and of O₂, F₂ and Cl₂, each have a shift that is fitted to measured formation enthalpies.", "In our tests on fluorides of Cr and Co, the method favoured the metal's higher valence by about 0.2 eV per metal atom, which bears on the energy above the hull.", "The formation energy is relative to bcc Rb, Cr's fitted energy and F₂'s fitted energy.", "A real form can lie above another if it is made at high pressure or temperature. DFT can also misrank two forms, as r²SCAN puts rutile above anatase, and hcp Co above bcc.", "In our tests on five chlorides and bromides, the gap in r²SCAN with a U was up to 1.5 eV too narrow. We have tested no fluoride, whose gap may be several eV too narrow.", "r²SCAN+U can choose the wrong magnetic order, or give one to a crystal that really has none."], "caution": "Some of these results are doubtful; see the notes after them.", "values": {"formation_energy_eV_per_atom": -2.975, "energy_above_hull_meV_per_atom": 8, "band_gap_eV": 1.25, "gap_is_direct": false, "least_direct_gap_eV": 1.29, "density_g_per_cm3": 3.66, "volume_Å3_per_atom": 17.0, "magnetic_order": "ferromagnetic", "kind_of_order_is_decided_in_this_method": false, "net_moment_μB_per_formula_unit": 2.0, "dimensions_of_bonding": 3, "is_polar": false, "nearest_neighbours_Å": {"Cr–F": 1.83, "Rb–F": 3.02}, "neighbours": {"Rb": "12 F at 3.02 Å [RbF₁₂ cuboctahedron]", "Cr": "6 F at 1.83 Å [CrF₆ octahedron]", "F": "1 Cr at 1.83 Å and 4 Rb at 3.02 Å"}, "shortest_distances_of_other_pairs_Å": {"Rb–Cr": 3.68}, "lowest_mixture_of_other_formulas": [{"formula": "Rb3CrF7", "space_group": "P4/mbm", "share_of_atoms": 0.611, "formation_energy_eV_per_atom": -2.962, "structure_is_from": "the Materials Project"}, {"formula": "RbCrF5", "space_group": "Pmc2_1", "share_of_atoms": 0.389, "formation_energy_eV_per_atom": -2.881, "structure_is_from": "the Materials Project"}], "energy_above_that_mixture_meV_per_atom": -45}, "measured": ["Measured: volume 17.20 Å³/atom (diffraction)."], "structure": {"cell": {"a": 8.49}, "sites": [["Rb", "8c", 0.25, 0.25, 0.25], ["Cr", "4a", 0, 0, 0], ["F", "24e", 0.2153, 0, 0]], "relaxed_in": "r²SCAN+U (U = 1 eV on Cr)", "before_relaxation": {"source": "a calculated one from the Materials Project", "space_group": "Fm-3m", "cell": {"a": 8.731}, "sites": [["Rb", "8c", 0.25, 0.25, 0.25], ["Cr", "4a", 0, 0, 0], ["F", "24e", 0.2141, 0, 0]]}}, "notes_on_the_results": {"notes": ["The lowest orders that were compared lie within 1 meV per magnetic atom of each other, so in this method the crystal would order only below about 10 K, if at all, unless other pairs of spins couple more strongly.", "The crystal lies 8 meV per atom above another structure of this formula, one from OQMD in space group P-3m1. That structure has a formation energy of −2.983 eV per atom and 15.6 Å³ per atom, and is listed with 9 atoms in its primitive cell. On its own mesh of k-points, that structure's gap is 1.2 eV in r²SCAN+U (a full calculation may find another magnetic order, and a gap that differs by about 1 eV).", "The relaxed crystal is itself among the listed phases, one from the Materials Project, and the Materials Project or the COD lists a sample in its space group.", "The magnetic order is undecided, since the lowest states are too close to rank with confidence.", "Occupations of the d shells' natural orbitals, out of 1 for each spin, with U = 1 eV on Cr: Cr, majority 0.97 × 2, 0.34 × 2, 0.27 and minority 0.29 × 2, 0.19, 0.15 × 2.", "The electrons with a U may settle in several states, and this is the lowest that a search found in this cell. The orbitals with a U have less symmetry than the starting structure, and the atoms were free to follow.", "The band gap is indirect, from X to L. Both edges of the gap belong to the majority spin. The least direct gap within one spin lies at X."]}, "run_times": {"relaxation_and_ground_state": ["r²SCAN+U single point, 2 runs (9 atoms, 4×4×4 k-mesh): 6 s (spin-polarised) and 7 s (light settings) on 4 vCPUs (AMD EPYC).", "r²SCAN+U search for the lowest filling of the orbitals, 2 runs (9 atoms, 16 k-points, spin-polarised, light settings): 5 to 80 s each on 4 vCPUs (AMD EPYC).", "r²SCAN+U single point, 8 runs (spin-polarised): from 5 s (9 atoms, 3×3×3 k-mesh, light settings) to 16 s (18 atoms, 32 k-points, light settings) on 4 vCPUs (AMD EPYC), summing to 74 s.", "r²SCAN+U relaxation, 2 runs (9 atoms, 4×4×4 k-mesh, spin-polarised): 11 s (6 steps) and 17 s (5 steps) on 4 vCPUs (AMD EPYC).", "r²SCAN+U relaxation, 2 runs (spin-polarised, 2 steps): 7 s (9 atoms, 6×6×6 k-mesh) and 15 s (18 atoms, 108 k-points) on 16 vCPUs (AMD EPYC).", "r²SCAN+U single point with band energies (9 atoms, 6×6×6 k-mesh, bands at 60 k-points, spin-polarised): 9 s on 16 vCPUs (AMD EPYC).", "r²SCAN+U single point with band energies (9 atoms, 6×6×6 k-mesh, bands at 37 k-points, spin-polarised): 14 s on 4 vCPUs (AMD EPYC).", "Together these used 23 vCPU-minutes."]}}